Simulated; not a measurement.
{"material": "amorphous SiO₂/largely crystalline HfO₂ with an oxide layer of 50% Dy and 50% Hg", "family": "dipole layers between amorphous silica and largely crystalline hafnia", "design": {"dopant": "Hg", "codopant": "Dy", "share": 50}, "added_cations_1e14_per_cm2": {"Dy": 3.63, "Hg": 3.63}, "method": "Learned potentials made this structure. NEP89 quenched the two films, and PET-MAD relaxed them, and then, with every mass set to 25 u, melted the middle of the stack at 5000 K, held it at 3200 K for 4.5 ps, cooled it to 1400 K in 9 ps and then to 100 K, and relaxed it. r²SCAN in our DFT code at 500 eV (PAW, Γ point, dipole correction) then relaxed it for up to 12 steps, towards 0.12 eV/Å. Atoms tagged 0 stayed where the potentials put them, and those tagged 2 moved as one body. The undoped stacks' and crystalline oxides' values were calculated beforehand in our DFT code, with the same PAW files. A threshold shift is the vacuum step of a blank, which is the same stack with a layer of HfO₂, less this stack's. The learned potential is poor for open 4f shells, so it melted Y in place of Dy, and only the DFT relaxation tells the two apart. There Dy is trivalent, with its 4f electrons held in the core, so their levels are left out of the gap.", "check_against_measurements": "This method missed its check: for six elements, differences between mean shifts were 0.32 V off, where 0.25 was allowed and predicting no change gives 0.44. That supports a large change's direction, and not its size. The other quantities are unchecked. Measured with Dy alone, in other stacks: about −0.25 V from a 1 nm cap, of which an unknown share reached the interface (Van Elshocht et al., Journal of Vacuum Science and Technology B 27, 209, 2009). No measured shift was compared for Hg.", "limits": "There is no silicon channel, gate metal or fixed charge, and the layer was put at the interface by hand. The potentials have no explicit long-range electrostatics. PET-MAD's energies favour large dipoles more than r²SCAN's do, so it probably exaggerates differences between layers. The slab's free faces can set its gap. The melt's height is fixed by an assumed volume for each oxide, which the added thickness mostly repeats.", "note": "This is one small glass. Its step scatters from glass to glass by 0.6 to 1.2 V, depending on the layer, so only the mean of many is a prediction. A state's shares are as our DFT code divides it among the atoms, and another division would give other shares.", "caution": "Some of these results are doubtful; see the notes after them.", "zero_of_the_shifts": "The blank only adds HfO₂ to HfO₂, which should shift nothing, yet its vacuum step lies 0.26 ± 0.05 V from that of the stack with no layer, for an unknown cause. So the zero of these shifts is unsure by about that much, and those from the blank were mostly more negative than the measured ones.", "r2SCAN": {"vacuum_step_hafnia_less_silica_eV": 0.129, "slab_gap_eV": 1.007, "highest_filled_state_shares": {"O": 0.95, "Si": 0.0, "Hf": 0.05, "Dy": 0.0, "Hg": 0.0}, "lowest_empty_state_shares": {"O": 0.47, "Si": 0.01, "Hf": 0.02, "Dy": 0.01, "Hg": 0.49}, "threshold_shift_V": -1.746, "largest_force_left_eV_per_angstrom": 0.225, "dopants": {"Dy": {"effective_coordination_number": 4.97, "oxygen_bond_angstrom": 2.261, "share_of_its_oxygens_on_Si": 0.65, "share_of_its_oxygens_on_Hf": 0.55}, "Hg": {"effective_coordination_number": 2.69, "oxygen_bond_angstrom": 2.141, "share_of_its_oxygens_on_Si": 0.2, "share_of_its_oxygens_on_Hf": 0.7}}, "Si_O_Si_bridges": 41, "oxygens_on_one_Si": 14, "O_O_bonds": 0}, "structure_from_the_learned_potentials": {"cell_angstrom": [10.5, 10.5, 29.0], "elements": "O O O O Si O Si O O O O O Si O O Si Si Si O Si Si O O O Si O Si O O Si O O O Si O O O O O Si Si O O Si O O O O O Si Si O O O O O O Si Si O Si O O O Si Si O O Si O O Si O O Hf Hf O O O O O O O O O Hf Hf O Hf O Hf Hf Hf Hf O O Hf O Hf O O O O O O O O Hf Hf O Hf Hf Hf O O O Hf O O O O O O Hf O Hf O O O O O O Hf Hf O O O Hf O O O O Hf Hf Dy O O Hg Dy Dy O O Hg Hg O O O O Hg Dy O O", "tags": "101100001101111010111001000011101101111100010001011101000000111001010010112112121122211212111222212212111212222211222221211211111212212111122212111111111111111111", "positions_angstrom": [[4.634, 0.772, 9.767], [8.443, 6.073, 7.755], [6.222, 4.541, 11.798], [5.772, 10.044, 12.041], [9.724, 2.888, 8.237], [2.887, 0.908, 7.941], [4.263, 3.494, 6.909], [10.034, 6.24, 5.746], [0.943, 9.342, 9.886], [2.516, 10.034, 11.779], [4.219, 4.968, 6.242], [10.131, 6.51, 10.23], [3.502, 1.769, 9.199], [5.427, 6.445, 10.007], [3.339, 6.586, 13.143], [7.697, 0.242, 5.766], [2.312, 1.2, 11.941], [8.454, 5.959, 6.122], [8.894, 0.309, 11.548], [2.79, 5.284, 12.327], [6.564, 5.946, 11.044], [3.634, 6.554, 8.104], [2.22, 6.694, 5.94], [8.496, 2.942, 11.938], [1.938, 1.7, 6.855], [7.77, 4.581, 5.532], [6.352, 8.117, 6.026], [4.83, 7.526, 5.882], [7.826, 5.474, 10.13], [5.901, 0.308, 10.632], [3.402, 3.958, 13.042], [3.028, 2.708, 6.153], [8.918, 8.807, 8.982], [9.125, 5.665, 9.216], [8.655, 2.882, 7.049], [9.215, 1.984, 9.488], [8.293, 4.73, 13.62], [3.544, 1.247, 13.012], [2.533, 1.952, 10.494], [8.428, 1.664, 10.878], [7.491, 9.409, 8.41], [9.236, 10.458, 5.323], [0.541, 7.594, 7.84], [2.046, 8.765, 10.904], [6.641, 9.567, 5.294], [3.904, 3.24, 8.501], [10.012, 4.357, 8.871], [6.719, 9.675, 9.78], [6.643, 8.289, 7.609], [3.846, 6.599, 9.734], [0.176, 6.566, 11.814], [7.83, 3.946, 18.497], [7.672, 0.173, 7.401], [7.952, 8.764, 14.264], [0.144, 10.117, 7.608], [0.609, 8.67, 5.439], [5.844, 3.1, 6.738], [0.024, 8.908, 8.688], [0.727, 7.261, 6.24], [7.322, 1.73, 5.214], [7.295, 3.8, 12.756], [6.301, 6.699, 15.35], [3.11, 5.508, 10.699], [1.306, 0.767, 5.683], [0.179, 10.134, 5.977], [5.941, 7.806, 16.478], [0.671, 2.4, 7.656], [6.887, 7.046, 12.156], [3.73, 6.478, 6.506], [7.495, 7.1, 5.48], [6.818, 1.642, 10.612], [7.357, 3.101, 6.121], [4.612, 0.071, 18.088], [10.347, 7.217, 17.982], [7.436, 7.222, 23.358], [9.163, 5.464, 17.975], [10.245, 3.629, 17.996], [8.584, 1.972, 23.785], [5.407, 5.507, 20.142], [8.91, 3.723, 21.972], [5.006, 8.992, 20.183], [10.188, 8.742, 20.098], [3.334, 5.468, 23.783], [0.936, 3.719, 21.78], [0.897, 8.971, 23.738], [8.987, 8.761, 18.492], [8.825, 1.995, 18.62], [8.585, 8.97, 23.786], [6.214, 3.645, 19.64], [6.185, 3.724, 21.773], [3.185, 9.478, 17.133], [3.96, 2.041, 17.964], [8.095, 6.65, 14.442], [7.436, 3.722, 23.359], [3.34, 8.975, 23.782], [6.144, 8.973, 23.727], [4.776, 8.974, 22.252], [7.476, 1.87, 20.076], [10.028, 8.972, 22.263], [3.339, 1.972, 23.782], [3.892, 2.664, 15.985], [3.656, 3.722, 21.965], [9.357, 0.113, 17.792], [5.436, 0.658, 14.755], [2.336, 8.326, 18.442], [3.66, 7.222, 21.972], [2.298, 0.752, 17.245], [4.775, 1.974, 22.252], [7.439, 0.22, 23.359], [0.895, 1.973, 23.74], [10.027, 1.973, 22.264], [2.189, 3.72, 23.362], [6.149, 0.26, 19.55], [2.336, 9.482, 15.139], [8.908, 7.225, 21.967], [6.139, 5.473, 23.73], [2.189, 7.222, 23.363], [6.186, 7.22, 21.771], [0.938, 7.225, 21.779], [5.262, 7.256, 17.847], [3.659, 0.225, 21.966], [2.423, 2.806, 18.86], [7.904, 6.797, 18.838], [2.194, 0.221, 23.364], [7.235, 8.738, 16.89], [1.087, 7.245, 19.576], [8.921, 5.997, 16.067], [7.448, 9.191, 19.672], [4.917, 1.959, 20.008], [0.892, 5.476, 23.731], [10.186, 5.478, 20.04], [8.582, 5.475, 23.782], [4.773, 5.471, 22.254], [0.941, 3.759, 19.67], [6.143, 1.975, 23.726], [6.989, 1.147, 17.74], [2.161, 5.503, 19.457], [4.557, 2.514, 14.188], [1.06, 5.247, 12.3], [8.912, 0.222, 21.973], [0.938, 0.221, 21.783], [6.187, 0.221, 21.773], [6.161, 7.382, 19.67], [10.023, 5.475, 22.258], [7.987, 8.949, 12.169], [5.029, 3.739, 18.083], [3.31, 8.083, 10.176], [1.358, 2.363, 16.341], [10.121, 2.962, 13.706], [7.43, 0.162, 15.775], [10.181, 2.137, 20.126], [4.713, 8.712, 15.826], [3.319, 5.964, 15.196], [3.468, 5.458, 17.71], [9.346, 1.098, 14.842], [0.735, 3.852, 15.2], [0.96, 1.668, 12.608], [9.498, 7.076, 12.782], [0.52, 10.402, 14.947], [4.259, 9.67, 13.768], [6.461, 2.899, 13.77], [1.26, 7.767, 11.854]]}, "structure_after_r2SCAN": {"cell_angstrom": [10.5, 10.5, 29.0], "elements": "O O O O Si O Si O O O O O Si O O Si Si Si O Si Si O O O Si O Si O O Si O O O Si O O O O O Si Si O O Si O O O O O Si Si O O O O O O Si Si O Si O O O Si Si O O Si O O Si O O Hf Hf O O O O O O O O O Hf Hf O Hf O Hf Hf Hf Hf O O Hf O Hf O O O O O O O O Hf Hf O Hf Hf Hf O O O Hf O O O O O O Hf O Hf O O O O O O Hf Hf O O O Hf O O O O Hf Hf Dy O O Hg Dy Dy O O Hg Hg O O O O Hg Dy O O", "tags": "101100001101111010111001000011101101111100010001011101000000111001010010112112121122211212111222212212111212222211222221211211111212212111122212111111111111111111", "positions_angstrom": [[4.632, 0.834, 9.774], [8.443, 6.073, 7.755], [6.242, 4.606, 11.798], [5.804, 10.152, 12.023], [9.724, 2.888, 8.237], [2.887, 0.908, 7.941], [4.263, 3.494, 6.909], [10.034, 6.24, 5.746], [0.924, 9.386, 9.883], [2.458, 10.15, 11.771], [4.219, 4.968, 6.242], [10.194, 6.57, 10.107], [3.491, 1.789, 9.171], [5.442, 6.527, 10.014], [3.206, 6.573, 13.268], [7.697, 0.242, 5.766], [2.294, 1.343, 11.856], [8.454, 5.959, 6.122], [8.962, 0.426, 11.552], [2.732, 5.384, 12.245], [6.582, 6.021, 11.046], [3.634, 6.554, 8.104], [2.22, 6.694, 5.94], [8.574, 3.088, 11.831], [1.938, 1.7, 6.855], [7.77, 4.581, 5.532], [6.352, 8.117, 6.026], [4.83, 7.526, 5.882], [7.864, 5.567, 10.153], [5.919, 0.404, 10.613], [3.37, 4.019, 12.8], [3.028, 2.708, 6.153], [8.912, 8.815, 9.007], [9.141, 5.681, 9.194], [8.655, 2.882, 7.049], [9.22, 1.974, 9.457], [8.376, 4.892, 13.504], [3.629, 1.439, 12.774], [2.445, 1.999, 10.377], [8.463, 1.749, 10.865], [7.491, 9.409, 8.41], [9.236, 10.458, 5.323], [0.541, 7.594, 7.84], [2.085, 8.871, 10.86], [6.641, 9.567, 5.294], [3.904, 3.24, 8.501], [10.012, 4.357, 8.871], [6.728, 9.744, 9.771], [6.643, 8.289, 7.609], [3.874, 6.732, 9.705], [0.2, 6.67, 11.679], [7.993, 4.516, 18.226], [7.672, 0.173, 7.401], [8.055, 8.978, 14.045], [0.144, 10.117, 7.608], [0.609, 8.67, 5.439], [5.844, 3.1, 6.738], [0.024, 8.908, 8.688], [0.727, 7.261, 6.24], [7.322, 1.73, 5.214], [7.396, 3.9, 12.7], [6.368, 7.024, 15.223], [3.07, 5.703, 10.664], [1.306, 0.767, 5.683], [0.179, 10.134, 5.977], [5.981, 8.23, 16.218], [0.671, 2.4, 7.656], [6.892, 7.123, 12.156], [3.73, 6.478, 6.506], [7.495, 7.1, 5.48], [6.846, 1.727, 10.606], [7.357, 3.101, 6.121], [4.746, 0.608, 17.762], [10.446, 7.822, 17.625], [7.545, 7.793, 23.012], [9.314, 6.022, 17.69], [10.373, 4.146, 17.638], [8.692, 2.543, 23.44], [5.49, 6.044, 19.78], [9.019, 4.294, 21.627], [5.132, 9.552, 19.824], [10.274, 9.346, 19.721], [3.442, 6.039, 23.438], [1.045, 4.29, 21.435], [1.006, 9.542, 23.393], [9.079, 9.32, 18.129], [8.934, 2.554, 18.264], [8.694, 9.541, 23.441], [6.395, 4.16, 19.342], [6.293, 4.295, 21.428], [3.293, 9.992, 16.881], [4.097, 2.566, 17.668], [8.106, 6.922, 14.22], [7.545, 4.293, 23.014], [3.448, 9.546, 23.437], [6.252, 9.544, 23.382], [4.884, 9.545, 21.907], [7.604, 2.42, 19.737], [10.136, 9.543, 21.918], [3.447, 2.543, 23.436], [3.897, 3.34, 15.66], [3.764, 4.293, 21.62], [9.381, 0.666, 17.373], [5.25, 0.964, 14.72], [2.487, 8.89, 18.226], [3.768, 7.794, 21.627], [2.437, 1.298, 17.048], [4.884, 2.545, 21.907], [7.548, 0.792, 23.014], [1.003, 2.544, 23.395], [10.136, 2.544, 21.919], [2.298, 4.292, 23.017], [6.26, 0.792, 19.243], [2.317, 9.942, 14.98], [9.017, 7.796, 21.622], [6.247, 6.044, 23.384], [2.298, 7.793, 23.018], [6.294, 7.792, 21.426], [1.046, 7.796, 21.434], [5.338, 7.689, 17.611], [3.767, 0.796, 21.62], [2.618, 3.441, 18.577], [8.021, 7.376, 18.462], [2.302, 0.793, 23.019], [7.178, 9.291, 16.587], [1.142, 7.87, 19.258], [9.108, 6.387, 15.766], [7.568, 9.756, 19.338], [5.04, 2.536, 19.628], [1.0, 6.047, 23.386], [10.324, 6.036, 19.692], [8.69, 6.046, 23.437], [4.881, 6.043, 21.909], [1.028, 4.275, 19.339], [6.252, 2.546, 23.381], [7.046, 1.782, 17.393], [2.102, 6.089, 18.799], [4.632, 2.724, 13.953], [0.994, 5.296, 12.191], [9.02, 0.793, 21.628], [1.046, 0.792, 21.438], [6.295, 0.792, 21.428], [6.329, 7.975, 19.386], [10.132, 6.046, 21.913], [8.017, 9.064, 11.976], [5.297, 4.254, 17.649], [3.38, 8.251, 10.113], [1.36, 2.765, 16.164], [10.278, 3.42, 13.505], [7.456, 0.736, 15.524], [10.298, 2.677, 19.752], [4.665, 8.991, 15.586], [3.003, 5.522, 15.128], [3.932, 5.887, 17.898], [9.383, 1.64, 14.622], [1.013, 4.361, 14.959], [0.998, 1.899, 12.557], [9.516, 7.248, 12.569], [0.494, 10.846, 14.755], [4.187, 9.902, 13.621], [6.614, 2.945, 13.717], [1.388, 7.763, 11.758]]}, "notes_on_the_results": {"known_limit": "Where our DFT code holds a lanthanide's 4f shell in the core, it uses pslibrary's PAW files with an added f projector. That projector was set by agreement with VASP, so a repeat in VASP isn't wholly independent. "}, "run_times": ["melt and quench of 2 cells with the learned potential PET-MAD, 64 runs (162 atoms): 2,277 to 5,205 s each on 4 vCPUs (AMD EPYC, Intel Xeon).", "r²SCAN relaxation in our DFT code, 122 runs (162 atoms): 187 to 1,549 s each on 16 vCPUs (AMD EPYC, Intel Xeon).", "HSE06 single point in our DFT code, 3 runs (162 atoms): 560 to 1,473 s each on 16 vCPUs (AMD EPYC, Intel Xeon)."]}